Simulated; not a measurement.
{"formula": "Sr2ZrSnO6", "space_group": "P2_1/c", "property": "electric field gradients and quadrupole couplings", "method": {"name": "r²SCAN", "program": "dft", "known_error": "In our tests on 74 crystals, 83 quadrupole couplings of various elements lay typically 10% from the measured ones, and within 25% four times in five, though small ones can be far off."}, "notes": ["The gradients are for atoms at rest. Vzz is the tensor's principal value of largest size. A coupling is the size of eQVzz/h, for the isotope's tabulated quadrupole moment Q (Stone, IAEA, INDC(NDS)-0833, 2021). A site's number counts its element's sites in the structure's order.", "Spin–orbit coupling is left out, which can move the gradients at and beside Sn. In our tests it moved some heavy elements' by next to nothing, and Bi's in Bi₂Se₃ by over half.", "The remaining notes are on the crystal's structure and ground state.", "The gap in r²SCAN is typically 20 to 30% too narrow, by our tests."], "values": {"sites": {"Sr": {"Vzz_1e21_V_per_m2": -4.37, "asymmetry": 0.55, "isotope": "87Sr", "quadrupole_coupling_size_MHz": 32.3, "highest_NQR_line_MHz": 5.24}, "Zr": {"Vzz_1e21_V_per_m2": 0.88, "asymmetry": 0.47, "isotope": "91Zr", "quadrupole_coupling_size_MHz": 3.73, "highest_NQR_line_MHz": 1.08}, "Sn": {"Vzz_1e21_V_per_m2": 0.77, "asymmetry": 0.39}, "O1": {"Vzz_1e21_V_per_m2": 4.75, "asymmetry": 0.22, "Vzz_axis": "towards a neighbouring Sn", "isotope": "17O", "quadrupole_coupling_size_MHz": 2.94, "highest_NQR_line_MHz": 0.874}, "O2": {"Vzz_1e21_V_per_m2": 4.7, "asymmetry": 0.28, "Vzz_axis": "towards a neighbouring Sn", "isotope": "17O", "quadrupole_coupling_size_MHz": 2.91, "highest_NQR_line_MHz": 0.86}, "O3": {"Vzz_1e21_V_per_m2": 4.64, "asymmetry": 0.28, "Vzz_axis": "towards a neighbouring Sn", "isotope": "17O", "quadrupole_coupling_size_MHz": 2.87, "highest_NQR_line_MHz": 0.848}}}, "structure": {"cell": {"a": 5.761, "b": 5.783, "c": 9.977, "beta": 125.22}, "sites": [["Sr", "4e", 0.2561, 0.026, 0.7504], ["Zr", "2a", 0, 0, 0], ["Sn", "2d", 0.5, 0, 0.5], ["O", "4e", 0.1842, 0.014, 0.2517], ["O", "4e", 0.256, 0.7172, 0.0357], ["O", "4e", 0.3188, 0.22, 0.0352]], "relaxed_in": "r²SCAN", "starting_structure": "a calculated one from the Alexandria database"}, "ground_state": {"method": "r²SCAN", "program": "dft", "energy_above_hull_meV_per_atom": 0, "magnetic_order": "none"}, "notes_on_the_results": {"notes": ["By Löwdin's projections, O1's p orbital along the axis of Vzz holds 1.59 electrons, and the two across it 1.73 each on average; O2's p orbital along the axis of Vzz holds 1.59 electrons, and the two across it 1.73 each on average; O3's p orbital along the axis of Vzz holds 1.59 electrons, and the two across it 1.73 each on average. These counts move charge from anions to cations, so they compare only between sites with like neighbours, and to about 0.03 electron. In our tests an imbalance of under 0.2 electron followed the gradient poorly."]}, "run_times": {"this_property": ["r²SCAN single point with electric field gradients (20 atoms, 150 k-points): 9 s on 16 vCPUs (AMD EPYC).", "r²SCAN single point (20 atoms, 150 k-points): 11 s on 16 vCPUs (AMD EPYC).", "Together these used 5.3 vCPU-minutes."]}}